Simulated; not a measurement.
{"formula": "Cs3LaCe2Te6", "space_group": "C2/m", "property": "magnetic ordering temperature, exchange couplings and magnons", "method": {"name": "r²SCAN+rVV10 fit to collinear orders' energies, with a classical Monte Carlo", "program": "The DFT code and UppASD 6.0.2", "known_error": "Our tests had too few crystals with such spins to give its error."}, "notes": ["The couplings are from the energies of collinear orders, with the relaxed crystal held. 16 runs were made, in cells of up to 24 atoms. The k-meshes have 12 to 27 points.", "The Curie–Weiss temperature is much rougher than an ordering temperature, and can have the wrong sign where couplings compete.", "With the same couplings, quantum spins S would have mean-field and Curie–Weiss temperatures (S + 1)/S times as large as these classical ones.", "The remaining notes are on the crystal's structure and ground state.", "r²SCAN leaves the 4f electron of trivalent Ce at the Fermi level, which can make an insulator a metal. A partly filled 4f shell has several states in r²SCAN, and a calculation can end in one that is up to 0.1 eV per atom above the lowest.", "r²SCAN+rVV10 can choose the wrong magnetic order, or give one to a crystal that really has none."], "caution": "Some of these results are doubtful; see the notes after them.", "values": {"neel_temperature_K": null}, "structure": {"cell": {"a": 8.144, "b": 14.105, "c": 9.256, "beta": 107.05}, "sites": [["Cs", "2a", 0, 0, 0], ["Cs", "4g", 0, 0.3341, 0], ["La", "2d", 0, 0.5, 0.5], ["Ce", "4h", 0, 0.1667, 0.5], ["Te", "4i", 0.2301, 0, 0.6972], ["Te", "8j", 0.2337, 0.3322, 0.6975]], "relaxed_in": "r²SCAN+rVV10", "starting_structure": "a calculated one from the Alexandria database"}, "ground_state": {"method": "r²SCAN+rVV10", "program": "dft", "energy_above_hull_meV_per_atom": 0, "magnetic_order": "antiferromagnetic"}, "notes_on_the_results": {"notes": ["Those differ slightly, which adds to the error of any difference between the runs, and can by itself fail a check.", "Because of the f moments of Ce, none of the figures below is given as a value.", "They are fitted to E = −Σ J e·e over pairs of unit vectors, so a positive J favours parallel spins. There are 7 couplings, out to 9.4 Å, which take in those of longer bonds. Of the couplings, 2 are too small to tell from none, and taken as none. The fit has no separate term for one bond within that reach, at 9.40 Å, so its coupling is either missing or taken in by others. The fit misses the energies by 0.01 meV per spin, where those energies span 0.88 meV per spin. The spins are Ce 1.0 μB, by the orders' net moments. Spin–orbit coupling is left out, and the functional describes the f moments of Ce badly, so what follows may be far from the truth.", "The chief couplings in meV, each with the first atom's number of such neighbours and how their spins lie: Ce–Ce −0.26 (3 at 4.70 Å, opposed), +0.01 (6 at 8.14 Å, parallel), −0.10 (1 at 9.40 Å, opposed).", "All of one atom's couplings add up to: Ce +0.94 meV. In such a sum each counts as positive where it favours this order. In the model, parallel spins lie 0.87 meV per spin above this order, with the structure held.", "In the model this order is stable against every small turn, so no spiral, canting or other order lies lower.", "In a classical Monte Carlo (UppASD) it orders at 1.6 K, against 3.6 K in mean field. In one direction its order has next to no stiffness, since its layers or chains are hardly coupled or since couplings cancel, and a lone layer or chain of such spins never quite orders. So the Monte Carlo's figure is only an estimate: the temperature at which the order spreads across the finite sample that was simulated, or across one of its layers. Whether and where the real crystal orders would depend on its anisotropy and on quantum fluctuations, which are left out. The Curie–Weiss temperature is −3.1 K for these classical spins.", "Magnons, by UppASD's linear spin-wave theory without anisotropy: their band is 1.9 meV wide, and long waves travel at 1.2 km/s in the fastest direction. The long waves' speed in the slowest direction couldn't be settled.", "The remaining notes are on the crystal's structure and ground state.", "Beside the open 4f shell of trivalent Ce, the gap in r²SCAN+rVV10 usually opens at the 4f levels, and one of this size was typically a third of HSE06's in our tests."]}, "run_times": {"this_property": ["r²SCAN+rVV10 single point, 2 runs (12 atoms, 3×3×3 k-mesh, spin-polarised): 4.0 to 4.5 min each on 4 vCPUs (Intel Xeon).", "r²SCAN+rVV10 single point, 9 runs (24 atoms, 12 k-points, spin-polarised): 62 s to 2.6 min each on 16 vCPUs (Intel Xeon), summing to 15 min.", "r²SCAN+rVV10 single point, 5 runs (24 atoms, 12 k-points, spin-polarised): 25 to 31 s each on 16 vCPUs (Intel Xeon), summing to 2.2 min.", "UppASD, classical Heisenberg Monte Carlo temperature scan with the model's ground state and spin waves (2 spins and 10 couplings per cell, supercells of some thousands of spins): 36 s on 16 vCPUs (AMD EPYC).", "Together these used 5.5 vCPU-hours."]}}